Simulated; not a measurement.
{"formula": "BaSr2Ag2", "space_group": "P4/mbm", "property": "relaxed structure and formation energy", "method": {"name": "r²SCAN", "program": "dft", "known_error": "On alloys and other crystals with few anions or none in our tests, it missed measured formation enthalpies by 0.05 eV per atom and volumes by 1.5% on average. Its competing phases and elements may have used any of our builds. Put on one zero, their energies agreed within 0.13 meV per atom in nine of ten, but about one magnetic run in fifty ended in another state."}, "notes": ["A learned potential took the relaxation's first steps, and DFT finished it. No distortion of lower symmetry was looked for, except any that an order of spins or orbitals brings, so the crystal may be unstable against one.", "The hull is built from a list of measured and predicted phases of these elements, in the same method. Most of those were relaxed by a learned potential and then loosely by DFT, which in a few left the potential's cell as it was.", "In our tests the cohesive energies of 22 transition metals missed by 0.4 eV per atom on average, and a compound carries its elements' errors in proportion.", "The states at the Fermi level are averaged over about 0.1 eV.", "The formation energy is relative to bcc Ba, fcc Sr (ferromagnetic in r²SCAN, unlike the real metal; the moments lower that metal by about 8 meV per Sr atom) and fcc Ag.", "Our list of phases has no other structure of this formula, so none was compared."], "structure": {"cell": {"a": 8.639, "c": 4.838}, "sites": [["Ba", "2a", 0, 0, 0], ["Sr", "4h", 0.1641, 0.6641, 0.5], ["Ag", "4g", 0.3835, 0.8835, 0]], "relaxed_in": "r²SCAN", "before_relaxation": {"source": "a calculated one from the Alexandria database", "space_group": "P4/mbm", "cell": {"a": 8.769, "c": 4.767}, "sites": [["Ba", "2a", 0, 0, 0], ["Sr", "4h", 0.1645, 0.6645, 0.5], ["Ag", "4g", 0.3813, 0.8813, 0]]}}, "values": {"formation_energy_eV_per_atom": -0.206, "energy_above_hull_meV_per_atom": 29, "cohesive_energy_eV_per_atom": 2.48, "band_gap_eV": 0.0, "states_at_fermi_level_per_eV_per_atom": 0.56, "unenhanced_sommerfeld_coefficient_mJ_per_K2_per_mol_of_atoms": 1.32, "density_g_per_cm3": 4.86, "volume_Å3_per_atom": 36.11, "magnetic_order": "none", "dimensions_of_bonding": 3, "is_polar": false, "nearest_neighbours_Å": {"Ag–Ag": 2.85, "Sr–Ag": 3.45, "Ba–Ag": 3.46}, "neighbours": {"Ba": "4 Ag at 3.46 Å and 8 Sr at 4.04 Å [distorted cuboctahedron]", "Sr": "6 Ag (4 at 3.45 and 2 at 3.61 Å), 1 Sr at 4.01 Å and 4 Ba at 4.04 Å", "Ag": "1 Ag at 2.85 Å, 6 Sr (4 at 3.45 and 2 at 3.61 Å) and 2 Ba at 3.46 Å"}, "lowest_mixture_of_other_formulas": [{"formula": "SrAg", "space_group": "Pnma", "share_of_atoms": 0.747, "formation_energy_eV_per_atom": -0.29, "structure_is_from": "the Materials Project"}, {"formula": "Ba13Sr2", "space_group": "P-1", "share_of_atoms": 0.2, "formation_energy_eV_per_atom": -0.022, "structure_is_from": "Alexandria"}, {"formula": "BaAg", "space_group": "Pnma", "share_of_atoms": 0.053, "formation_energy_eV_per_atom": -0.267, "structure_is_from": "the Materials Project"}], "energy_above_that_mixture_meV_per_atom": 29}, "notes_on_the_results": {"notes": ["The relaxed crystal is itself among the listed phases, one from Alexandria.", "No lower state came from starting with parallel spins. The first, coarse run had moments, which died in the relaxation."]}, "run_times": {"relaxation_and_ground_state": ["The learned potential PET-MAD, first guess at the structure, which DFT may not use (10 atoms): 13 s on 4 vCPUs (AMD EPYC).", "r²SCAN single point, 4 runs (10 atoms): from 9 s (80 k-points, light settings) to 29 s (80 k-points, spin-polarised, light settings) on 4 vCPUs (AMD EPYC), summing to 78 s.", "r²SCAN relaxation, 3 runs (10 atoms): from 12 s (250 k-points, 4 steps) to 21 s (108 k-points, spin-polarised, 5 steps) on 16 vCPUs (AMD EPYC), summing to 53 s.", "r²SCAN single point with band energies (10 atoms, 128 k-points, bands at 74 k-points): 12 s on 16 vCPUs (AMD EPYC).", "Together these used 23 vCPU-minutes."]}}